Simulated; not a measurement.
{"formula": "BaAuSF", "space_group": "Cmme", "property": "point defect", "of": {"defect": "Ba on Au's site"}, "method": {"name": "HSE06 supercell at one k-point, with the atoms held where r²SCAN left them after a search in PBEsol, and corrected for its size", "program": "VASP 6.6.1, with our DFT code for the band gap and the permittivities, and pydefect 0.10.1 for the correction"}, "notes": ["Charges from +1 to −1 were calculated, in a supercell of 48 atoms whose images lie 9.9 Å apart. There, at one mean-value k-point, away from Γ, VASP relaxed eleven defect structures with PBEsol, and then, with r²SCAN, the best at each charge that the defect held. A relaxation stops, often at its first step in the second functional, once it is predicted to gain under 4 meV more in the first or 8 meV in the second, and that gain is counted. One that runs out of steps may have up to 50 meV left. The size correction (after Kumagai and Oba) uses a static permittivity of 10.0 to 11.9 by axis.", "Only the nearest neighbours are listed, so longer bonds may be left out.", "The remaining notes are on the crystal's structure and ground state.", "In our tests on compounds of Rh, Ir, Pd, Pt or Au with oxygen or a halogen, the gap in r²SCAN was typically 30 to 50% narrower than HSE06's, which may itself be too wide.", "With spin–orbit coupling a gap in r²SCAN is usually too narrow, so it needn't be nearer the real one than the gap without."], "caution": "Some of these results are doubtful; see the notes after them.", "values": {"host_band_gap_eV": 2.36, "stable_charges": [1, 0], "further_charges_may_be_stable": true, "transition_levels": [{"charges": "+1/0", "above_valence_band_eV": null, "below_conduction_band_eV": null}]}, "structure": {"cell": {"a": 6.247, "b": 6.217, "c": 9.185}, "sites": [["Ba", "4g", 0, 0.25, 0.3389], ["Au", "4e", 0.25, 0.25, 0], ["S", "4g", 0, 0.25, 0.8078], ["F", "4b", 0.25, 0, 0.5]], "relaxed_in": "r²SCAN", "starting_structure": "a guess, made by putting other elements into another crystal's structure, and relaxing or resizing it with learned potentials"}, "ground_state": {"method": "r²SCAN", "program": "our DFT code", "energy_above_hull_meV_per_atom": 0, "magnetic_order": "none"}, "notes_on_the_results": {"notes": ["VASP then ran HSE06 on two of the defect's structures and on the perfect cell, with the atoms held. Those are the states that were stable in r²SCAN or might become so, and the hybrid hasn't tested any other charge. The valence-band top is the perfect cell's highest level, moved by r²SCAN's step from its k-point to the true top, and the gap of 2.4 eV is HSE06's by our DFT code. These values leave out spin–orbit coupling, which narrows the ground state's gap by 0.19 eV.", "As the Fermi level rises through the gap, the defect's charge goes from +1 to 0. (+1/0) isn't settled: at a charge of 0, the study in r²SCAN, with self-interaction taken out, traps its electron, and the hybrid binds it less than that study does, and by under 0.6 eV if at all, on a structure from that study. It isn't known whether the defect can turn negative.", "Counting from the valence-band top, the study from r²SCAN's energies, in the same gap, has (+1/0) at 1.39 eV. That study's energy at a charge of 0 isn't plain r²SCAN's, whose self-interaction tends to spread a carrier. The trapped electron's energy is taken from its orbital, as calculated in the same structure without that carrier. Not all of that study's levels are settled.", "At a charge of +1, it has 4 S at 2.88 to 3.31 Å and 3 Au at 3.14 to 3.24 Å, where Au had 2 S at 2.36 Å and 3 Au at 3.12 Å, and lies 0.6 Å off the site.", "With self-interaction taken out, the study in r²SCAN traps an electron 0.96 eV from the conduction-band bottom, at a charge of 0. Methods can differ by half an eV or more on such a carrier, even on one structure.", "These further numbers aren't settled. A state at a charge of 0 isn't counted, since a carrier is bound less than in r²SCAN with its self-interaction taken out. If it is counted, then by HSE06's own states, at +1 and 0, (+1/0) lies 0.36 eV below the conduction-band bottom.", "No starting structure put a second electron into the first one's distortion, so a state with two may lie lower than any here, which would deepen its level or add one."], "on_the_method": {"known_error": "This sort of defect wasn't checked systematically, but donors' levels deeper than 0.1 eV were 0.3 eV from measured ones on average, and anion vacancies' 0.5 eV."}}, "run_times": {"this_property": ["Our DFT code, HSE06 single point with band energies (8 atoms, 75 k-points, bands at 2 k-points): 29 s on 16 vCPUs (AMD EPYC).", "Our DFT code, r²SCAN single point with band energies (8 atoms, 128 k-points, bands at 4 k-points): 15 s on 4 vCPUs (Intel Xeon).", "Our DFT code, r²SCAN DFPT Γ-point phonons, permittivity and Born charges with their ground state (8 atoms, 72 k-points, further k-points of its own for the field's response): 55 s on 16 vCPUs (AMD EPYC).", "pydefect, finite-size charge corrections, 22 runs: 2 s each on 4 vCPUs, summing to 44 s.", "Its runs, timed or not, include those on the perfect crystal, and the semilocal search for the defect's structures."]}}